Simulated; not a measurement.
{"formula": "ScPdGa2", "space_group": "Cmcm", "property": "Bader charges", "method": {"name": "r²SCAN, with Bader's analysis of the density", "program": "our DFT code", "known_error": "In our tests on over 100 crystals, our DFT code's and VASP's mean charges of an element differed by 0.01 e in the median, and by about 0.3 e at most, in perchlorates, where our DFT code's match a calculation with all the electrons."}, "notes": ["A Bader charge is not an oxidation state: in a salt it's usually smaller, and in an alloy it also counts how the atoms share the space.", "Our own script averages the atoms' charges, and gives any maximum of the density on a bond between two like atoms of a non-metal or metalloid to those atoms.", "Electrons between the atoms, as in an electride, count as an atom's unless the density has a maximum there."], "structure": {"cell": {"a": 4.252, "b": 9.793, "c": 6.449}, "sites": [["Sc", "4c", 0, 0.0842, 0.25], ["Pd", "4c", 0, 0.7982, 0.25], ["Ga", "8f", 0, 0.3725, 0.0496]], "relaxed_in": "r²SCAN", "starting_structure": "a calculated one from the Alexandria database"}, "values": {"mean_charges_e": {"Sc": 1.58, "Pd": -1.24, "Ga": -0.17}, "mean_basin_volumes_Å3": {"Sc": 11.6, "Pd": 21.2, "Ga": 17.1}}, "ground_state": {"method": "r²SCAN", "program": "our DFT code", "energy_above_hull_meV_per_atom": 0, "magnetic_order": "none"}, "run_times": {"this_property": ["Our DFT code, r²SCAN single point with Bader charges (8 atoms, 648 k-points): 25 s on 4 vCPUs (AMD EPYC)."]}}